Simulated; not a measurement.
{"formula": "Y3Pt4In7", "space_group": "C2/m", "property": "orbital make-up of the electronic states", "method": {"name": "r²SCAN, with Löwdin's projections of the states", "program": "our DFT code", "known_error": "In our tests on 61 crystals, our DFT code and VASP agreed within 0.05 eV on a centre and 1 point on a share nine times in ten, but another choice of orbitals often changes a share by 10 to 60% of itself, and typically moves a centre by 0.1 eV, or by 0.3 for an early metal's d and 0.7 for a metal's p."}, "notes": ["Our DFT code projects the states on free atoms' orbitals, made orthogonal by Löwdin's method, and our own script averages over energy, so counts and shares are approximate.", "A shell's centre is the mean energy of the middle 80% of its filled states, over all its element's atoms, and its marks are the means around their 10% and 90% points. Its count includes its share of the bonds, so a formally empty shell has one too.", "Energies are from the Fermi level, and states are counted down to −12 eV, or −17 for Y 4d, In 5s and In 5p. A shell may have gaps between its marks, so its centre is a mean and needn't be a level. Weight in a distant band can pull a mark far out, and the centre too.", "Densities of states are of both spins, and are converged to about 5%, except beside narrow peaks and in dips. Those at the Fermi level are averaged over about 0.1 eV, so beside a steep edge they take in its tail.", "The rest of the states lies in shells that aren't named, such as most elements' outer s, or in no orbital, as between the atoms. Most metals' empty p shells aren't projected on, so their neighbours' counts and shares take in part of that weight.", "The d shell of Y is wide enough to take in part of the neighbours' states, so its weight in the filled states and at the Fermi level can be too high.", "These states are calculated without spin–orbit coupling, which would split In 5p and Pt 5d."], "values": {"filled_shells": {"Y 4d": {"electrons_per_atom": 1.9, "centre_eV": -2.45, "lower_mark_eV": -6.2, "upper_mark_eV": -0.3}, "Pt 5d": {"electrons_per_atom": 9.0, "centre_eV": -3.42, "lower_mark_eV": -4.6, "upper_mark_eV": -2.1}, "In 5s": {"electrons_per_atom": 1.1, "centre_eV": -6.13, "lower_mark_eV": -9.0, "upper_mark_eV": -1.7}, "In 5p": {"electrons_per_atom": 2.2, "centre_eV": -3.36, "lower_mark_eV": -7.4, "upper_mark_eV": -0.5}}, "states_at_the_fermi_level_per_eV_per_atom": 0.37, "mean_states_per_eV_per_atom_in_ranges_from_the_fermi_level": {"−1.5 to 0 eV": 0.49, "−0.3 to 0 eV": 0.46, "0 to 0.3 eV": 0.41, "0 to 1.5 eV": 0.4}, "shares_at_the_fermi_level_percent": {"In 5p": 40, "Y 4d": 33, "Pt 5d": 14, "In 5s": 5, "the rest": 8}, "states_at_the_fermi_level_per_eV_per_atom_of_its_element": {"Y 4d": 0.56, "Pt 5d": 0.18, "In 5s": 0.039, "In 5p": 0.29}}, "structure": {"cell": {"a": 16.67, "b": 4.379, "c": 10.26, "beta": 125.3}, "sites": [["Y", "2a", 0, 0, 0], ["Y", "4i", 0.3034, 0, 0.2926], ["Pt", "4i", 0.1176, 0, 0.8326], ["Pt", "4i", 0.339, 0, 0.7365], ["In", "2c", 0, 0, 0.5], ["In", "4i", 0.1631, 0, 0.4287], ["In", "4i", 0.3185, 0, 0.9751], ["In", "4i", 0.4915, 0, 0.7076]], "relaxed_in": "r²SCAN", "starting_structure": "a calculated one from the Alexandria database"}, "ground_state": {"method": "r²SCAN", "program": "our DFT code", "energy_above_hull_meV_per_atom": 57, "magnetic_order": "none"}, "notes_on_the_results": {"notes": ["Within 1.5 eV of the Fermi level the density of states, per eV and atom and averaged over about 0.1 eV, is highest (0.56) at −0.40 eV. Within 1.5 eV of the Fermi level it is lowest (0.35) at +0.75 eV."]}, "run_times": {"this_property": ["Our DFT code, r²SCAN single point with density of states (14 atoms, 9×9×9 k-mesh, 16×16×16 k-mesh for the density of states): 3.1 min on 16 vCPUs (AMD EPYC)."]}}